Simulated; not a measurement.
{"formula": "Cs2ReI5Br", "space_group": "I4mm", "property": "relaxed structure and formation energy", "method": {"name": "r²SCAN+rVV10", "program": "our DFT code"}, "notes": ["A learned potential took the relaxation's first steps, and DFT finished it. No distortion of lower symmetry was looked for, except any that an order of spins or orbitals brings, so the crystal may be unstable against one.", "The values with spin–orbit coupling rest on a further run, with no atom moved and the spins started along c. All the others leave it out. In our tests on six compounds, our DFT code and VASP differed by 0.01 eV per atom on average in the coupling's effect on the formation energy.", "The hull is built from a list of measured and predicted phases of these elements, in the same method. Most of those were relaxed by a learned potential and then loosely by DFT, which in a few left the potential's cell as it was.", "In our tests the cohesive energies of 22 transition metals missed by 0.4 eV per atom on average, and a compound carries its elements' errors in proportion.", "A label such as I1 counts that element's sites, in the structure's order.", "The formation energy is relative to bcc Cs, hcp Re, solid I₂ and solid Br₂.", "Our list of phases has no other structure of this formula, so none was compared.", "Its gap is called direct or indirect in the zone of the magnetic cell, which is twice as large as the crystal's primitive cell and folds its bands.", "Without a U, the gap in r²SCAN+rVV10 of a compound with moments on an open d shell can be several times too narrow.", "With spin–orbit coupling a gap in r²SCAN+rVV10 is usually too narrow, so it needn't be nearer the real one than the gap without.", "The magnetic orders were compared without spin–orbit coupling, which is strong on Re, and can change which is lowest.", "r²SCAN+rVV10 can choose the wrong magnetic order, or give one to a crystal that really has none."], "values": {"formation_energy_eV_per_atom": -0.955, "energy_above_hull_meV_per_atom": 6, "cohesive_energy_eV_per_atom": 2.99, "band_gap_eV": 1.46, "gap_is_direct": true, "least_direct_gap_eV": 1.46, "density_g_per_cm3": 5.37, "volume_Å3_per_atom": 40.07, "magnetic_order": "antiferromagnetic", "kind_of_order_is_decided_in_this_method": true, "net_moment_μB_per_formula_unit": 0.0, "formation_energy_with_spin_orbit_eV_per_atom": -0.936, "band_gap_with_spin_orbit_eV": 1.22, "dimensions_of_bonding": 3, "is_polar": true, "nearest_neighbours_Å": {"Re–Br": 2.54, "Re–I": 2.72, "Cs–I": 3.99}, "neighbours": {"Cs": "10 I (4 at 3.99 and 6 at 4.00 Å) and 2 Br at 4.01 Å [CsI₁₀Br₂ cuboctahedron]", "Re": "1 Br at 2.54 Å and 5 I (1 at 2.72 and 4 at 2.74 Å) [ReBrI₅ octahedron]", "I1": "1 Re at 2.72 Å and 4 Cs at 4.00 Å", "I2": "1 Re at 2.74 Å and 4 Cs (2 at 3.99 and 2 at 4.00 Å)", "Br": "1 Re at 2.54 Å and 4 Cs at 4.01 Å"}, "lowest_mixture_of_other_formulas": [{"formula": "Cs2ReI6", "space_group": "Fm-3m", "share_of_atoms": 0.833, "formation_energy_eV_per_atom": -0.898, "structure_is_by_analogy": true}, {"formula": "Cs2ReBr6", "space_group": "Fm-3m", "share_of_atoms": 0.167, "formation_energy_eV_per_atom": -1.277, "structure_is_by_analogy": true}], "energy_above_that_mixture_meV_per_atom": 6}, "structure": {"cell": {"a": 7.998, "c": 11.273}, "sites": [["Cs", "4b", 0, 0.5, 0], ["Re", "2a", 0, 0, 0.2489], ["I", "2a", 0, 0, 0.4905], ["I", "8c", 0.242, 0.242, 0.2498], ["Br", "2a", 0, 0, 0.024]], "relaxed_in": "r²SCAN+rVV10", "before_relaxation": {"source": "a calculated one from the Alexandria database", "space_group": "I4mm", "cell": {"a": 8.271, "c": 11.677}, "sites": [["Cs", "4b", 0, 0.5, 0], ["Re", "2a", 0, 0, 0.2494], ["I", "2a", 0, 0, 0.4843], ["I", "8c", 0.2354, 0.2354, 0.2496], ["Br", "2a", 0, 0, 0.0313]]}}, "notes_on_the_results": {"on_the_method": {"known_error": "On compounds with a large volume per atom in our tests, it missed measured formation enthalpies by 0.06 eV per atom and volumes by 1.7% on average. Its competing phases and elements may have used any of our builds. Put on one zero, their energies agreed within 0.13 meV per atom in nine of ten, but about one magnetic run in fifty ended in another state."}}, "run_times": {"relaxation_and_ground_state": ["The learned potential PET-MAD, first guess at the structure, which DFT may not use (9 atoms): 12 s on 4 vCPUs (AMD EPYC).", "Our DFT code, r²SCAN+rVV10 single point, 7 runs: from 12 s (9 atoms, 3×3×3 k-mesh, light settings) to 44 s (18 atoms, 16 k-points, spin-polarised, light settings) on 4 vCPUs (Intel Xeon), summing to 3.1 min.", "Our DFT code, r²SCAN+rVV10 relaxation (9 atoms, 3×3×3 k-mesh, spin-polarised, 7 steps): 93 s on 4 vCPUs (Intel Xeon).", "Our DFT code, r²SCAN+rVV10 relaxation, 3 runs (spin-polarised): from 9 s (9 atoms, 5×5×5 k-mesh, 2 steps) to 58 s (18 atoms, 64 k-points, 4 steps) on 16 vCPUs, summing to 85 s.", "Our DFT code, r²SCAN+rVV10 single point with band energies, 3 runs (18 atoms, spin-polarised): from 42 s (8 k-points, bands at 9 k-points) to 1.8 min (64 k-points, bands at 40 k-points) on 16 vCPUs (Intel Xeon), summing to 4.0 min.", "Our DFT code, r²SCAN+rVV10+SOC single point with band energies, 2 runs (18 atoms, 8 k-points): 46 s (with a search for the band edges over many further k-points) and 52 s (bands at 9 k-points) on 16 vCPUs (Intel Xeon).", "Together these used 2.2 vCPU-hours."]}}